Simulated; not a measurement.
{"formula": "SrSc2Te4", "space_group": "Pnma", "property": "a calculation that gave no result", "of": {"calculation": "the electrons' response", "settings": {"functional": "hse06"}}, "method": {"name": "the electrons' response in HSE06, for the crystal as relaxed in r²SCAN+rVV10", "program": "dft"}, "notes": ["The remaining notes are on the crystal's structure and ground state.", "Without spin–orbit coupling, a narrow gap in r²SCAN+rVV10 of a compound of Sb, Te, Hg or Tl can be too wide as well as too narrow.", "With spin–orbit coupling a gap in r²SCAN+rVV10 is usually too narrow, so it needn't be nearer the real one than the gap without."], "caution": "The crystal's structure or ground state is in some doubt; see the notes after the results.", "structure": {"cell": {"a": 13.203, "b": 4.229, "c": 15.368}, "sites": [["Sr", "4c", 0.238, 0.25, 0.1729], ["Sc", "4c", 0.0536, 0.25, 0.3883], ["Sc", "4c", 0.0845, 0.25, 0.9059], ["Te", "4c", 0.0933, 0.25, 0.5735], ["Te", "4c", 0.2981, 0.25, 0.8424], ["Te", "4c", 0.3757, 0.25, 0.5324], ["Te", "4c", 0.4682, 0.25, 0.2857]], "relaxed_in": "r²SCAN+rVV10", "starting_structure": "a calculated one from the Materials Project"}, "ground_state": {"method": "r²SCAN+rVV10", "program": "dft", "energy_above_hull_meV_per_atom": 0, "magnetic_order": "none"}, "notes_on_the_results": {"notes": ["It was stopped before it finished.", "The remaining notes are on the crystal's structure and ground state.", "The ground state's band edges weren't searched for again with spin–orbit coupling, so its gap with that may be too wide."]}, "run_times": {"this_calculation": ["HSE06 single point (28 atoms, 12 k-points): 1.7 min on 16 vCPUs (Intel Xeon).", "HSE06 DFPT permittivity and Born charges with their ground state, unfinished (28 atoms, 12 k-points): 10 h on 32 vCPUs (Intel Xeon).", "Together these used 320 vCPU-hours."]}}